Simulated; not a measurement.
{"formula": "ScFe2B2C", "space_group": "I4/mmm", "property": "magnetocrystalline anisotropy and orbital moments", "method": {"name": "r²SCAN with spin–orbit coupling, in the projected form, by second variation, summed by tetrahedra", "program": "dft", "known_error": "On 20 ferromagnetic metals in our tests, given their measured structures and orders, it had the measured easy direction for 16 and the anisotropy constant within a factor of two for 10, but another order can reverse its sign. r²SCAN has no unique form for spins that can tilt. On 60 random magnets with small cells, in the DFT code but with smearing, older PAW data and coarser k-meshes, the spin–orbit part in its multicollinear form, which we trust less, differed from the projected form's by a median of 21%, and had the other sign for 6. In the projected form, second variation came within 10% of self-consistent runs for 56 of the 58 of those that had both."}, "notes": ["The anisotropy is for 0 K, and includes the dipolar energy. We haven't tested the orbital moments against measurements.", "The remaining notes are on the crystal's structure and ground state.", "r²SCAN puts the magnetic metals Cr, Fe and Co too low in energy beside many of their compounds, so one that has been made can seem unstable, most of all where that element is among its competing phases.", "r²SCAN can give a metal moments that are too large, or that the real one lacks, and can choose the wrong order."], "values": {"anisotropy_constant_MJ_per_m3": -0.65, "anisotropy_energy_meV_per_magnetic_atom": -0.13, "easy_plane_at_right_angles_to": "c", "direction_is_clear_of_the_k_point_error": true, "orbital_moments_μB": {"spins along c": {"Fe": 0.037}, "spins along a": {"Fe": 0.042}}}, "structure": {"cell": {"a": 3.338, "c": 11.187}, "sites": [["Sc", "2a", 0, 0, 0], ["Fe", "4d", 0, 0.5, 0.25], ["B", "4e", 0, 0, 0.369], ["C", "2b", 0, 0, 0.5]], "relaxed_in": "r²SCAN", "starting_structure": "a guess, made by putting other elements into a structure that a learned potential had relaxed, and scaling its cell"}, "ground_state": {"method": "r²SCAN", "program": "dft", "energy_above_hull_meV_per_atom": 124, "magnetic_order": "antiferromagnetic"}, "notes_on_the_results": {"notes": ["In the calculated order, spins are parallel out to 5.28 Å, and opposed in all of the Fe–Fe pairs at 5.59 Å and in all at 6.07 Å. The real crystal's pattern can be another.", "Spin–orbit coupling is added to the collinear state by second variation. In r²SCAN the spin moments within atomic spheres are Fe ±2.07, B ±0.05 μB.", "The spins lie in the plane at right angles to c. Along c they cost 0.126 meV per magnetic atom more, so K = −0.65 MJ/m³, to within about 0.02 from the k-points and how they are summed.", "In meV per magnetic atom, the energy along a less that along c is made of −0.008 from spin–orbit coupling in second variation with smearing, +0.000 from removing the smearing and −0.118 from the dipolar fields between the atoms (without a sample's shape). Half the change in each element's spin–orbit energy is Sc −0.003, Fe −0.004, B +0.000, C +0.001. That splits what two elements cause together equally between them, and would add up to the first part if second order were exact.", "Orbital moments are means over a site's atoms, projected on orthogonalised (Löwdin) atomic orbitals, in second variation, and positive where parallel to the atom's spin.", "The dipolar part is summed over the spin density of the run without spin–orbit coupling. It leaves out each atom's field on itself, taking an atom to be all the points that lie nearest to it. With touching spheres as the atoms, it would be −0.119 meV per magnetic atom, in place of −0.118.", "In its projected form, r²SCAN sees the spin density only along the direction that is being tested, so a tilt of the spins away from that direction has no exchange field.", "The finest k-mesh has 2,304 points. The directions' energies are summed on it by tetrahedra, which have no smearing but converge more slowly with the k-mesh. The density, the spin and orbital moments and the elements' shares have a Gaussian smearing of 0.1 eV. The PAW data and the cutoff, of 561 eV, are the defaults of the DFT code."]}, "run_times": {"this_property": ["r²SCAN single point (12 atoms, 288 k-points, spin-polarised): 25 s on 4 vCPUs (Intel Xeon).", "NumPy and SciPy, dipolar sum over the spin density: 7 s on 4 vCPUs (Intel Xeon).", "r²SCAN single point with force-theorem magnetic anisotropy, continued from the converged state (12 atoms, 288 k-points, 2,304-point k-mesh for the non-self-consistent bands, spin-polarised): 3.4 min on 4 vCPUs (Intel Xeon).", "Together these used 16 vCPU-minutes."]}}